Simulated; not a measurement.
{"formula": "ScHfW4", "space_group": "F-43m", "property": "orbital make-up of the electronic states", "method": {"name": "r²SCAN, with Löwdin's projections of the states", "program": "our DFT code", "known_error": "In our tests on 61 crystals, our DFT code and VASP agreed within 0.05 eV on a centre and 1 point on a share nine times in ten, but another choice of orbitals often changes a share by 10 to 60% of itself, and typically moves a centre by 0.1 eV, or by 0.3 for an early metal's d and 0.7 for a metal's p."}, "notes": ["Our DFT code projects the states on free atoms' orbitals, made orthogonal by Löwdin's method, and our own script averages over energy, so counts and shares are approximate.", "A shell's centre is the mean energy of the middle 80% of its filled states, over all its element's atoms, and its marks are the means around their 10% and 90% points. Its count includes its share of the bonds, so a formally empty shell has one too.", "Energies are from the Fermi level, and states are counted down to −17 eV. A shell may have gaps between its marks, so its centre is a mean and needn't be a level. Weight in a distant band can pull a mark far out, and the centre too.", "Densities of states are of both spins, and are converged to about 5%, except beside narrow peaks and in dips. Those at the Fermi level are averaged over about 0.1 eV, so beside a steep edge they take in its tail.", "The rest of the states lies in shells that aren't named, such as most elements' outer s, or in no orbital, as between the atoms. Most metals' empty p shells aren't projected on, so their neighbours' counts and shares take in part of that weight.", "The d shell of Sc is wide enough to take in part of the neighbours' states, so its weight in the filled states and at the Fermi level can be too high.", "These states are calculated without spin–orbit coupling, which would split Hf 5d and W 5d."], "values": {"filled_shells": {"Sc 3d": {"electrons_per_atom": 1.8, "centre_eV": -1.29, "lower_mark_eV": -3.9, "upper_mark_eV": -0.2}, "Hf 5d": {"electrons_per_atom": 3.0, "centre_eV": -1.48, "lower_mark_eV": -3.9, "upper_mark_eV": -0.2}, "W 5d": {"electrons_per_atom": 5.0, "centre_eV": -2.13, "lower_mark_eV": -4.1, "upper_mark_eV": -0.6}}, "states_at_the_fermi_level_per_eV_per_atom": 0.62, "mean_states_per_eV_per_atom_in_ranges_from_the_fermi_level": {"−1.5 to 0 eV": 1.24, "−0.3 to 0 eV": 0.91, "0 to 0.3 eV": 0.49, "0 to 1.5 eV": 0.46}, "shares_at_the_fermi_level_percent": {"W 5d": 40, "Hf 5d": 25, "Sc 3d": 18, "the rest": 17}, "states_at_the_fermi_level_per_eV_per_atom_of_its_element": {"Sc 3d": 0.66, "Hf 5d": 0.93, "W 5d": 0.37}}, "structure": {"cell": {"a": 7.592}, "sites": [["Sc", "4a", 0, 0, 0], ["Hf", "4c", 0.25, 0.25, 0.25], ["W", "16e", 0.6252, 0.6252, 0.6252]], "relaxed_in": "r²SCAN", "starting_structure": "a calculated one from the Alexandria database"}, "ground_state": {"method": "r²SCAN", "program": "our DFT code", "energy_above_hull_meV_per_atom": 46, "magnetic_order": "none"}, "notes_on_the_results": {"notes": ["Within 1.5 eV of the Fermi level the density of states, per eV and atom and averaged over about 0.1 eV, is highest (1.64) at −0.60 eV. It stays above half of that from −2.43 to −0.12 eV, which reaches beyond those 1.5 eV. Within 1.5 eV of the Fermi level it is lowest (0.35) at +0.55 eV."]}, "run_times": {"this_property": ["Our DFT code, r²SCAN single point with density of states (6 atoms, 8×8×8 k-mesh, 15×15×15 k-mesh for the density of states): 33 s on 4 vCPUs (AMD EPYC)."]}}